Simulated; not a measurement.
{"formula": "Gd6BiO12", "space_group": "R-3", "property": "core-level shift in X-ray photoemission", "of": {"line": "O 1s", "reference": "IrO₂, in space group 136"}, "method": {"name": "r²SCAN without spin–orbit coupling, with a core electron lifted to the Fermi level on one atom in a supercell of 38 atoms, and the valence electrons relaxed (ΔSCF). Our own script subtracts the reference crystal's result", "program": "VASP 6.6.1", "known_error": "Our only tests on magnets were ten lines of Fe, Co, Ni, NiO, Co₃Sn₂S₂, CuBi₂O₄ and VN (to which r²SCAN gives moments), of which divalent Cu's lay 1.5 eV below the measured one, and the others from 0.7 below to 0.4 above, while in ionic oxides without moments most lines were about 1 eV too high."}, "notes": ["The spins were started in the crystal's ferromagnetic order. The reference, IrO₂, is calculated with no moments allowed, so any shift includes what the moments themselves do.", "The f states of Gd are treated as ordinary bands, without spin–orbit coupling or a correction for their correlation. If they lie at the Fermi level, both the hole's screening and the energy, which is counted from there, are less sure than usual.", "The sites of O are numbered as the structure lists them, and a value without a site is the mean over its atoms.", "A positive shift is a higher binding energy than the reference's. The initial-state part is from the level's depth in the ground state, and the screening part is positive where the hole is screened less well than in the reference. Satellites, vibrations and surfaces are left out.", "The level's depth is from the crystal's own cell, and the screening part from two runs of the supercell with the same settings, with the hole and without. There the hole's atom is a species of its own, and the others may have softer PAW files.", "The reference was calculated at its measured structure.", "The remaining notes are on the crystal's structure and ground state.", "Without a U, r²SCAN can turn an insulating oxide or halide with moments into a metal.", "r²SCAN can choose the wrong magnetic order in a metal."], "caution": "Some of these results are doubtful; see the notes after them.", "structure": {"cell": {"a": 10.024, "c": 9.479}, "sites": [["Gd", "18f", 0.0464, 0.2571, 0.6489], ["Bi", "3a", 0, 0, 0], ["O", "18f", 0.0348, 0.2225, 0.3997], ["O", "18f", 0.0419, 0.2001, 0.8891]], "relaxed_in": "r²SCAN", "starting_structure": "a guess, made by putting other elements into another crystal's structure, and relaxing or resizing it with learned potentials"}, "values": {"binding_energy_from_the_fermi_level_eV": 527.15, "binding_energy_shift_eV": -2.85, "initial_state_part_eV": -3.38, "screening_part_eV": 0.54, "binding_energy_from_the_fermi_level_by_site_eV": {"O1": 526.81, "O2": 527.49}, "binding_energy_shift_by_site_eV": {"O1": -3.19, "O2": -2.51}, "initial_state_part_by_site_eV": {"O1": -3.54, "O2": -3.23}, "screening_part_by_site_eV": {"O1": 0.35, "O2": 0.72}, "counted_from": "the Fermi level", "reference_counted_from": "the Fermi level"}, "ground_state": {"method": "r²SCAN", "program": "our DFT code", "energy_above_hull_meV_per_atom": 4, "magnetic_order": "ferromagnetic"}, "notes_on_the_results": {"notes": ["A magnetic oxide or halide that has no gap here may be a false metal, whose orbitals can rearrange throughout the supercell once the hole lowers the symmetry, and so make the hole too cheap. A cell of 19 atoms gives the same cost within 0.1 eV, which shows no sign of such a rearrangement. It doesn't tell whether the real crystal has a gap.", "The remaining notes are on the crystal's structure and ground state.", "The ground state's Fermi level lies about 0.1 eV below a gap of about 2.1 eV, with 1 hole between them for every 19 atoms."]}, "run_times": {"this_property": ["VASP, r²SCAN ground state with its core levels, 2 runs: 61 s (6 atoms, 1,408 k-points) and 17 min (19 atoms, 325 k-points, spin-polarised) on 16 vCPUs.", "VASP, r²SCAN ΔSCF core-level binding energy from a ground state and a core-hole run, 5 runs: from 15 min (48 atoms, 75 k-points) to 62 min (38 atoms, 50 k-points, spin-polarised) on 16 vCPUs, summing to 2.7 h.", "Together these used 47 vCPU-hours.", "Its runs, timed or not, include those on its reference."]}}